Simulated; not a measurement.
{"formula": "MgCu2", "space_group": "Fd-3m", "property": "stiffness", "units": {"bulk modulus": "GPa", "isotropic shear modulus": "GPa", "isotropic Young's modulus": "GPa", "elastic constant C₁₁": "GPa", "elastic constant C₁₂": "GPa", "elastic constant C₁₃": "GPa", "elastic constant C₃₃": "GPa", "elastic constant C₄₄": "GPa", "elastic constant C₆₆": "GPa"}, "notes": ["The starting structure is a measured one from the Crystallography Open Database, with 6 atoms in the primitive cell.", "A method without structure_from relaxed the crystal itself. Its time sums all of its runs on this crystal, with any search of magnetic orders. A method with structure_from starts from that ground state, whose runs its time leaves out, and so does one with relaxed_again_from, which then relaxes the crystal by its own method. Runs on elements and free atoms, which many crystals share, are mostly left out too. Machines differ, so like runs' times can differ severalfold. K-points are counted before symmetry."], "calculated": {"learned potentials": [{"method": "PET-MAD, Reuss's bound at 300 K, on a structure that the potential relaxed and DFT didn't", "program": "the learned potential PET-MAD", "relaxed_again_from": "r²SCAN", "calculation": "quasi-harmonic phonons in a learned potential", "values": {"bulk modulus": 85.2}, "details": {"bulk modulus": "and 91.4 at 0 K without vibrations"}, "vCPU_hours": 0.073, "longest_run": "The learned potential PET-MAD, relaxation, and quasi-harmonic phonons in supercells (6-atom unit cell): 54 s on 4 vCPUs (AMD EPYC)"}, {"method": "PET-OMAD, Reuss's bound at 300 K, on a structure that the potential relaxed and DFT didn't", "program": "the learned potential PET-OMAD", "relaxed_again_from": "r²SCAN", "calculation": "quasi-harmonic phonons in a learned potential", "values": {"bulk modulus": 88.8}, "details": {"bulk modulus": "and 94.7 at 0 K without vibrations"}, "vCPU_hours": 0.06, "longest_run": "The learned potential PET-OMAD, relaxation, and quasi-harmonic phonons in supercells (6-atom unit cell): 44 s on 4 vCPUs (AMD EPYC)"}, {"method": "PET-OMat, Reuss's bound at 300 K, on a structure that the potential relaxed and DFT didn't", "program": "the learned potential PET-OMat", "relaxed_again_from": "r²SCAN", "calculation": "quasi-harmonic phonons in a learned potential", "values": {"bulk modulus": 83.9}, "details": {"bulk modulus": "and 89.4 at 0 K without vibrations"}, "vCPU_hours": 0.06, "longest_run": "The learned potential PET-OMat, relaxation, and quasi-harmonic phonons in supercells (6-atom unit cell): 44 s on 4 vCPUs (AMD EPYC)"}], "the local density approximation": [{"method": "LDA", "program": "our DFT code", "structure_from": "LDA", "calculation": "small strains", "values": {"bulk modulus": 117, "isotropic shear modulus": 45.5, "isotropic Young's modulus": 121, "isotropic Poisson's ratio": 0.328, "elastic constant C₁₁": 163, "elastic constant C₁₂": 93.7, "elastic constant C₁₃": 93.7, "elastic constant C₃₃": 163, "elastic constant C₄₄": 54.6, "elastic constant C₆₆": 54.6}, "vCPU_hours": 0.61, "longest_run": "Our DFT code, LDA relaxation in a fixed cell for the elastic constants (6 atoms, 21×21×21 k-mesh, 3 steps): 4.8 min on 4 vCPUs (Intel Xeon)"}], "GGAs": [{"method": "AM05", "program": "VASP 6.6.1", "structure_from": "AM05", "calculation": "small strains", "values": {"bulk modulus": 101, "isotropic shear modulus": 42.8, "isotropic Young's modulus": 113, "isotropic Poisson's ratio": 0.314, "elastic constant C₁₁": 146, "elastic constant C₁₂": 78.6, "elastic constant C₁₃": 78.6, "elastic constant C₃₃": 146, "elastic constant C₄₄": 50.5, "elastic constant C₆₆": 50.5}}, {"method": "BLYP", "program": "our DFT code", "structure_from": "BLYP", "calculation": "small strains", "values": {"bulk modulus": 82.3, "isotropic shear modulus": 29.7, "isotropic Young's modulus": 79.5, "isotropic Poisson's ratio": 0.339, "elastic constant C₁₁": 111, "elastic constant C₁₂": 68.1, "elastic constant C₁₃": 68.1, "elastic constant C₃₃": 111, "elastic constant C₄₄": 37.1, "elastic constant C₆₆": 37.1}, "vCPU_hours": 0.67, "longest_run": "Our DFT code, BLYP relaxation in a fixed cell for the elastic constants (6 atoms, 20×20×20 k-mesh, 3 steps): 6.4 min on 4 vCPUs (Intel Xeon)"}, {"method": "PBE", "program": "our DFT code", "structure_from": "PBE", "calculation": "small strains", "values": {"bulk modulus": 92.9, "isotropic shear modulus": 38.2, "isotropic Young's modulus": 101, "isotropic Poisson's ratio": 0.319, "elastic constant C₁₁": 132, "elastic constant C₁₂": 73.5, "elastic constant C₁₃": 73.5, "elastic constant C₃₃": 132, "elastic constant C₄₄": 45.9, "elastic constant C₆₆": 45.9}, "vCPU_hours": 1.3, "longest_run": "Our DFT code, PBE relaxation in a fixed cell for the elastic constants (6 atoms, 21×21×21 k-mesh, 3 steps): 2.9 min on 16 vCPUs (Intel Xeon)"}, {"method": "PBEsol", "program": "our DFT code", "structure_from": "PBEsol", "calculation": "small strains", "values": {"bulk modulus": 105, "isotropic shear modulus": 43.2, "isotropic Young's modulus": 114, "isotropic Poisson's ratio": 0.32, "elastic constant C₁₁": 150, "elastic constant C₁₂": 83.2, "elastic constant C₁₃": 83.2, "elastic constant C₃₃": 150, "elastic constant C₄₄": 51.5, "elastic constant C₆₆": 51.5}, "vCPU_hours": 0.65, "longest_run": "Our DFT code, PBEsol relaxation in a fixed cell for the elastic constants (6 atoms, 21×21×21 k-mesh, 3 steps): 5.7 min on 4 vCPUs (Intel Xeon)"}, {"method": "PBEsol, Reuss's bound at 300 K, on the crystal relaxed again in that", "program": "Our DFT code; the learned potential PET-OMAD; the learned potential PET-MAD; the learned potential PET-OMat", "relaxed_again_from": "r²SCAN", "calculation": "quasi-harmonic phonons", "notes": ["Learned potentials only chose its wavevectors and screened its stability."], "values": {"bulk modulus": 98.6}, "details": {"bulk modulus": "and 105.1 at 0 K without vibrations"}, "vCPU_hours": 0.82, "longest_run": "Our DFT code, PBEsol single point (12 atoms, 168 k-points): 62 s on 4 vCPUs (AMD EPYC)"}, {"method": "revPBE", "program": "our DFT code", "structure_from": "revPBE", "calculation": "small strains", "values": {"bulk modulus": 85.7, "isotropic shear modulus": 36.2, "isotropic Young's modulus": 95.1, "isotropic Poisson's ratio": 0.315, "elastic constant C₁₁": 123, "elastic constant C₁₂": 67.2, "elastic constant C₁₃": 67.2, "elastic constant C₃₃": 123, "elastic constant C₄₄": 43.2, "elastic constant C₆₆": 43.2}, "vCPU_hours": 0.93, "longest_run": "Our DFT code, revPBE relaxation in a fixed cell for the elastic constants (6 atoms, 20×20×20 k-mesh, 3 steps): 7.9 min on 4 vCPUs (Intel Xeon)"}, {"method": "RPBE", "program": "our DFT code", "structure_from": "RPBE", "calculation": "small strains", "values": {"bulk modulus": 83.5, "isotropic shear modulus": 35.5, "isotropic Young's modulus": 93.3, "isotropic Poisson's ratio": 0.314, "elastic constant C₁₁": 120, "elastic constant C₁₂": 65.3, "elastic constant C₁₃": 65.3, "elastic constant C₃₃": 120, "elastic constant C₄₄": 42.4, "elastic constant C₆₆": 42.4}, "vCPU_hours": 0.85, "longest_run": "Our DFT code, RPBE relaxation in a fixed cell for the elastic constants (6 atoms, 20×20×20 k-mesh, 3 steps): 7.3 min on 4 vCPUs (Intel Xeon)"}], "GGAs with dispersion forces": [{"method": "BEEF-vdW", "program": "VASP 6.6.1", "structure_from": "BEEF-vdW", "calculation": "small strains", "values": {"bulk modulus": 83.2, "isotropic shear modulus": 34.4, "isotropic Young's modulus": 90.7, "isotropic Poisson's ratio": 0.318, "elastic constant C₁₁": 117, "elastic constant C₁₂": 66.2, "elastic constant C₁₃": 66.2, "elastic constant C₃₃": 117, "elastic constant C₄₄": 42.0, "elastic constant C₆₆": 42.0}}, {"method": "optB86b-vdW", "program": "VASP 6.6.1", "structure_from": "optB86b-vdW", "calculation": "small strains", "values": {"bulk modulus": 95.6, "isotropic shear modulus": 38.5, "isotropic Young's modulus": 102, "isotropic Poisson's ratio": 0.322, "elastic constant C₁₁": 135, "elastic constant C₁₂": 76.1, "elastic constant C₁₃": 76.1, "elastic constant C₃₃": 135, "elastic constant C₄₄": 46.3, "elastic constant C₆₆": 46.3}}, {"method": "optB88-vdW", "program": "VASP 6.6.1", "structure_from": "optB88-vdW", "calculation": "small strains", "values": {"bulk modulus": 92.0, "isotropic shear modulus": 35.3, "isotropic Young's modulus": 93.8, "isotropic Poisson's ratio": 0.33, "elastic constant C₁₁": 127, "elastic constant C₁₂": 74.6, "elastic constant C₁₃": 74.6, "elastic constant C₃₃": 127, "elastic constant C₄₄": 43.1, "elastic constant C₆₆": 43.1}}, {"method": "PBE+D3", "program": "our DFT code", "structure_from": "PBE+D3", "calculation": "small strains", "values": {"bulk modulus": 107, "isotropic shear modulus": 45.5, "isotropic Young's modulus": 120, "isotropic Poisson's ratio": 0.315, "elastic constant C₁₁": 154, "elastic constant C₁₂": 84.4, "elastic constant C₁₃": 84.4, "elastic constant C₃₃": 154, "elastic constant C₄₄": 54.7, "elastic constant C₆₆": 54.7}, "vCPU_hours": 1.2, "longest_run": "Our DFT code, PBE+D3 relaxation in a fixed cell for the elastic constants (6 atoms, 21×21×21 k-mesh, 3 steps): 2.7 min on 16 vCPUs (Intel Xeon)"}, {"method": "rev-vdW-DF2", "program": "VASP 6.6.1", "structure_from": "rev-vdW-DF2", "calculation": "small strains", "values": {"bulk modulus": 93.6, "isotropic shear modulus": 37.4, "isotropic Young's modulus": 98.9, "isotropic Poisson's ratio": 0.324, "elastic constant C₁₁": 131, "elastic constant C₁₂": 74.8, "elastic constant C₁₃": 74.8, "elastic constant C₃₃": 131, "elastic constant C₄₄": 45.1, "elastic constant C₆₆": 45.1}}, {"method": "revPBE+D3", "program": "our DFT code", "structure_from": "revPBE+D3", "calculation": "small strains", "values": {"bulk modulus": 114, "isotropic shear modulus": 50.7, "isotropic Young's modulus": 132, "isotropic Poisson's ratio": 0.306, "elastic constant C₁₁": 165, "elastic constant C₁₂": 88.2, "elastic constant C₁₃": 88.2, "elastic constant C₃₃": 165, "elastic constant C₄₄": 61.0, "elastic constant C₆₆": 61.0}, "vCPU_hours": 0.58, "longest_run": "Our DFT code, revPBE+D3 relaxation in a fixed cell for the elastic constants (6 atoms, 21×21×21 k-mesh, 3 steps): 4.8 min on 4 vCPUs (Intel Xeon)"}, {"method": "rVV10", "program": "VASP 6.6.1", "structure_from": "rVV10", "calculation": "small strains", "values": {"bulk modulus": 90.7, "isotropic shear modulus": 35.6, "isotropic Young's modulus": 94.5, "isotropic Poisson's ratio": 0.326, "elastic constant C₁₁": 126, "elastic constant C₁₂": 72.8, "elastic constant C₁₃": 72.8, "elastic constant C₃₃": 126, "elastic constant C₄₄": 43.1, "elastic constant C₆₆": 43.1}}, {"method": "vdW-DF-cx", "program": "VASP 6.6.1", "structure_from": "vdW-DF-cx", "calculation": "small strains", "values": {"bulk modulus": 97.5, "isotropic shear modulus": 40.2, "isotropic Young's modulus": 106, "isotropic Poisson's ratio": 0.319, "elastic constant C₁₁": 139, "elastic constant C₁₂": 76.9, "elastic constant C₁₃": 76.9, "elastic constant C₃₃": 139, "elastic constant C₄₄": 48.0, "elastic constant C₆₆": 48.0}}, {"method": "vdW-DF2", "program": "VASP 6.6.1", "structure_from": "vdW-DF2", "calculation": "small strains", "values": {"bulk modulus": 73.8, "isotropic shear modulus": 26.5, "isotropic Young's modulus": 71.1, "isotropic Poisson's ratio": 0.339, "elastic constant C₁₁": 99.0, "elastic constant C₁₂": 61.3, "elastic constant C₁₃": 61.3, "elastic constant C₃₃": 99.0, "elastic constant C₄₄": 33.4, "elastic constant C₆₆": 33.4}}, {"method": "vdW-DF3-opt2", "program": "VASP 6.6.1", "structure_from": "vdW-DF3-opt2", "calculation": "small strains", "values": {"bulk modulus": 95.2, "isotropic shear modulus": 37.7, "isotropic Young's modulus": 100, "isotropic Poisson's ratio": 0.325, "elastic constant C₁₁": 133, "elastic constant C₁₂": 76.2, "elastic constant C₁₃": 76.2, "elastic constant C₃₃": 133, "elastic constant C₄₄": 45.6, "elastic constant C₆₆": 45.6}}], "meta-GGAs": [{"method": "LAK", "program": "VASP 6.6.1", "structure_from": "LAK", "calculation": "small strains", "values": {"bulk modulus": 89.6, "isotropic shear modulus": 37.7, "isotropic Young's modulus": 99.3, "isotropic Poisson's ratio": 0.315, "elastic constant C₁₁": 128, "elastic constant C₁₂": 70.4, "elastic constant C₁₃": 70.4, "elastic constant C₃₃": 128, "elastic constant C₄₄": 45.2, "elastic constant C₆₆": 45.2}}, {"method": "MS2", "program": "VASP 6.6.1", "structure_from": "MS2", "calculation": "small strains", "values": {"bulk modulus": 103, "isotropic shear modulus": 43.4, "isotropic Young's modulus": 114, "isotropic Poisson's ratio": 0.316, "elastic constant C₁₁": 148, "elastic constant C₁₂": 81.1, "elastic constant C₁₃": 81.1, "elastic constant C₃₃": 148, "elastic constant C₄₄": 51.6, "elastic constant C₆₆": 51.6}}, {"method": "OFR2", "program": "VASP 6.6.1", "structure_from": "OFR2", "calculation": "small strains", "values": {"bulk modulus": 106, "isotropic shear modulus": 42.8, "isotropic Young's modulus": 113, "isotropic Poisson's ratio": 0.322, "elastic constant C₁₁": 150, "elastic constant C₁₂": 83.6, "elastic constant C₁₃": 83.6, "elastic constant C₃₃": 150, "elastic constant C₄₄": 50.7, "elastic constant C₆₆": 50.7}}, {"method": "revTPSS", "program": "VASP 6.6.1", "structure_from": "revTPSS", "calculation": "small strains", "values": {"bulk modulus": 106, "isotropic shear modulus": 45.1, "isotropic Young's modulus": 119, "isotropic Poisson's ratio": 0.314, "elastic constant C₁₁": 153, "elastic constant C₁₂": 82.6, "elastic constant C₁₃": 82.6, "elastic constant C₃₃": 153, "elastic constant C₄₄": 53.4, "elastic constant C₆₆": 53.4}}, {"method": "r²SCAN", "program": "our DFT code", "structure_from": "r²SCAN", "calculation": "small strains", "values": {"bulk modulus": 104, "isotropic shear modulus": 41.0, "isotropic Young's modulus": 109, "isotropic Poisson's ratio": 0.326, "elastic constant C₁₁": 147, "elastic constant C₁₂": 82.6, "elastic constant C₁₃": 82.6, "elastic constant C₃₃": 147, "elastic constant C₄₄": 48.5, "elastic constant C₆₆": 48.5}, "vCPU_hours": 1.8, "longest_run": "Our DFT code, r²SCAN relaxation in a fixed cell for the elastic constants (6 atoms, 21×21×21 k-mesh, 3 steps): 5.2 min on 16 vCPUs (Intel Xeon)"}, {"method": "r²SCAN", "program": "VASP 6.6.1", "structure_from": "r²SCAN", "calculation": "small strains", "values": {"bulk modulus": 102, "isotropic shear modulus": 40.7, "isotropic Young's modulus": 108, "isotropic Poisson's ratio": 0.324, "elastic constant C₁₁": 145, "elastic constant C₁₂": 81.3, "elastic constant C₁₃": 81.3, "elastic constant C₃₃": 145, "elastic constant C₄₄": 48.2, "elastic constant C₆₆": 48.2}}, {"method": "r²SCAN+D3", "program": "our DFT code", "structure_from": "r²SCAN+D3", "calculation": "small strains", "values": {"bulk modulus": 111, "isotropic shear modulus": 44.4, "isotropic Young's modulus": 117, "isotropic Poisson's ratio": 0.323, "elastic constant C₁₁": 157, "elastic constant C₁₂": 87.8, "elastic constant C₁₃": 87.8, "elastic constant C₃₃": 157, "elastic constant C₄₄": 52.6, "elastic constant C₆₆": 52.6}, "vCPU_hours": 1.6, "longest_run": "Our DFT code, r²SCAN+D3 relaxation in a fixed cell for the elastic constants (6 atoms, 21×21×21 k-mesh, 3 steps): 4.0 min on 16 vCPUs (Intel Xeon)"}, {"method": "r²SCAN+D4", "program": "our DFT code", "structure_from": "r²SCAN+D4", "calculation": "small strains", "values": {"bulk modulus": 107, "isotropic shear modulus": 42.6, "isotropic Young's modulus": 113, "isotropic Poisson's ratio": 0.325, "elastic constant C₁₁": 152, "elastic constant C₁₂": 85.3, "elastic constant C₁₃": 85.3, "elastic constant C₃₃": 152, "elastic constant C₄₄": 50.3, "elastic constant C₆₆": 50.3}, "vCPU_hours": 1.6, "longest_run": "Our DFT code, r²SCAN+D4 relaxation in a fixed cell for the elastic constants (6 atoms, 21×21×21 k-mesh, 2 steps): 3.1 min on 16 vCPUs (Intel Xeon)"}, {"method": "r²SCAN+rVV10", "program": "our DFT code", "structure_from": "r²SCAN+rVV10", "calculation": "small strains", "values": {"bulk modulus": 107, "isotropic shear modulus": 42.4, "isotropic Young's modulus": 112, "isotropic Poisson's ratio": 0.325, "elastic constant C₁₁": 151, "elastic constant C₁₂": 85.2, "elastic constant C₁₃": 85.2, "elastic constant C₃₃": 151, "elastic constant C₄₄": 50.1, "elastic constant C₆₆": 50.1}, "vCPU_hours": 2.6, "longest_run": "Our DFT code, r²SCAN+rVV10 relaxation in a fixed cell for the elastic constants (6 atoms, 21×21×21 k-mesh, 3 steps): 4.9 min on 16 vCPUs (Intel Xeon)"}, {"method": "r²SCAN, Reuss's bound at 300 K", "program": "Our DFT code; the learned potential PET-OMAD; the learned potential PET-MAD; the learned potential PET-OMat", "structure_from": "r²SCAN", "calculation": "quasi-harmonic phonons", "notes": ["Learned potentials only chose its wavevectors and screened its stability."], "values": {"bulk modulus": 97.3}, "details": {"bulk modulus": "and 103.7 at 0 K without vibrations"}, "vCPU_hours": 1.3, "longest_run": "Our DFT code, r²SCAN single point (12 atoms, 150 k-points): 98 s on 4 vCPUs (AMD EPYC)"}, {"method": "SCAN", "program": "VASP 6.6.1", "structure_from": "SCAN", "calculation": "small strains", "values": {"bulk modulus": 105, "isotropic shear modulus": 44.0, "isotropic Young's modulus": 116, "isotropic Poisson's ratio": 0.316, "elastic constant C₁₁": 150, "elastic constant C₁₂": 82.7, "elastic constant C₁₃": 82.7, "elastic constant C₃₃": 150, "elastic constant C₄₄": 52.7, "elastic constant C₆₆": 52.7}}], "the RPA": [{"method": "RPA", "program": "our DFT code", "structure_from": "r²SCAN", "calculation": "the RPA on the bulk modulus", "uncertainty_of_the_calculation": {"bulk modulus": 4.7}, "values": {"bulk modulus": 95.4}, "vCPU_hours": 53, "longest_run": "Our DFT code, RPA@r²SCAN total energy at reduced cutoffs with its ground state (6 atoms, 4×4×4 k-mesh, 211 empty bands, 200 eV response cutoff): 20 min on 32 vCPUs (Intel Xeon)"}]}, "without_a_value": [{"methods": ["AFQMC on the volume, on r²SCAN in our DFT code"], "why": "Our set-up doesn't run it: As it's set up here, AFQMC walks closed shells at one k-point, so it takes only an insulator without moments, and this crystal isn't one."}, {"methods": ["small strains in a hybrid, on PBE0 in our DFT code"], "why": "It ran, and gave no value of this that we count. Its report says: There are no reliable elastic constants in PBE0. The stiffness against some strain depends too strongly on the k-mesh."}, {"methods": ["small strains in a hybrid, on B3LYP in our DFT code"], "why": "It ran, and gave no value of this that we count. Its report says: There are no reliable elastic constants in B3LYP. The stiffness against some strain depends too strongly on the k-mesh."}, {"methods": ["small strains in a hybrid, on r²SCAN0 in our DFT code"], "why": "It ran, and gave no value of this that we count. Its report says: There are no reliable elastic constants in r²SCAN0. The stiffness against some strain depends too strongly on the k-mesh."}], "notes_on_the_results": {"notes_on_several_methods": [{"methods": ["LDA", "AM05", "BLYP", "PBE", "PBEsol", "revPBE", "RPBE", "BEEF-vdW", "optB86b-vdW", "optB88-vdW", "PBE+D3", "rev-vdW-DF2", "revPBE+D3", "rVV10", "vdW-DF-cx", "vdW-DF2", "vdW-DF3-opt2", "LAK", "MS2", "OFR2", "revTPSS", "r²SCAN", "r²SCAN+D3", "r²SCAN+D4", "r²SCAN+rVV10", "SCAN"], "note": "The strained cells have a Gaussian smearing of 0.1 eV, on a k-mesh whose supercell is about 100 Å across."}]}}